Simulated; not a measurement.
{"material": "amorphous SiO₂/largely crystalline HfO₂ with an oxide layer of 75% Dy and 25% Ge", "family": "dipole layers between amorphous silica and largely crystalline hafnia", "design": {"dopant": "Ge", "codopant": "Dy", "share": 75}, "added_cations_1e14_per_cm2": {"Dy": 5.44, "Ge": 1.81}, "method": "Learned potentials made this structure. NEP89 quenched the two films, and PET-MAD relaxed them, and then, with every mass set to 25 u, melted the middle of the stack at 5000 K, held it at 3200 K for 4.5 ps, cooled it to 1400 K in 9 ps and then to 100 K, and relaxed it. r²SCAN in our DFT code at 500 eV (PAW, Γ point, dipole correction) then relaxed it for up to 12 steps, towards 0.12 eV/Å. Atoms tagged 0 stayed where the potentials put them, and those tagged 2 moved as one body. The undoped stacks' and crystalline oxides' values were calculated beforehand in our DFT code, with the same PAW files. A threshold shift is the vacuum step of a blank, which is the same stack with a layer of HfO₂, less this stack's. The learned potential is poor for open 4f shells, so it melted Y in place of Dy, and only the DFT relaxation tells the two apart. There Dy is trivalent, with its 4f electrons held in the core, so their levels are left out of the gap.", "check_against_measurements": "This method missed its check: for six elements, differences between mean shifts were 0.32 V off, where 0.25 was allowed and predicting no change gives 0.44. That supports a large change's direction, and not its size. The other quantities are unchecked. Measured with Dy alone, in other stacks: about −0.25 V from a 1 nm cap, of which an unknown share reached the interface (Van Elshocht et al., Journal of Vacuum Science and Technology B 27, 209, 2009). No measured shift was compared for Ge.", "limits": "There is no silicon channel, gate metal or fixed charge, and the layer was put at the interface by hand. The potentials have no explicit long-range electrostatics. PET-MAD's energies favour large dipoles more than r²SCAN's do, so it probably exaggerates differences between layers. The slab's free faces can set its gap. The melt's height is fixed by an assumed volume for each oxide, which the added thickness mostly repeats.", "note": "This is one small glass. Its step scatters from glass to glass by 0.6 to 1.2 V, depending on the layer, so only the mean of many is a prediction. A state's shares are as our DFT code divides it among the atoms, and another division would give other shares.", "caution": "Some of these results are doubtful; see the notes after them.", "zero_of_the_shifts": "The blank only adds HfO₂ to HfO₂, which should shift nothing, yet its vacuum step lies 0.26 ± 0.05 V from that of the stack with no layer, for an unknown cause. So the zero of these shifts is unsure by about that much, and those from the blank were mostly more negative than the measured ones.", "threshold_shift_of_all_cells_V": {"mean": -0.312, "standard_error": 0.073, "cells": 125, "mean_from_the_stack_with_no_layer": -0.043}, "r2SCAN": {"vacuum_step_hafnia_less_silica_eV": 0.825, "slab_gap_eV": 2.969, "highest_filled_state_shares": {"Si": 0.0, "O": 0.95, "Hf": 0.03, "Ge": 0.0, "Dy": 0.02}, "lowest_empty_state_shares": {"Si": 0.37, "O": 0.63, "Hf": 0.0, "Ge": 0.0, "Dy": 0.0}, "threshold_shift_V": -1.786, "largest_force_left_eV_per_angstrom": 0.116, "dopants": {"Dy": {"effective_coordination_number": 5.82, "oxygen_bond_angstrom": 2.301, "share_of_its_oxygens_on_Si": 0.3, "share_of_its_oxygens_on_Hf": 0.61}, "Ge": {"effective_coordination_number": 3.97, "oxygen_bond_angstrom": 1.749, "share_of_its_oxygens_on_Si": 0.5, "share_of_its_oxygens_on_Hf": 0.25}}, "Si_O_Si_bridges": 43, "oxygens_on_one_Si": 9, "O_O_bonds": 0}, "structure_from_the_learned_potentials": {"cell_angstrom": [10.5, 10.5, 29.0], "elements": "Si O Si O O Si Si O Si O O O O Si O Si O O O O Si O Si O O Si Si Si O O O O Si O O Si O O O Si O O O Si O Si O O O O O O O Si Si O O O O O O O Si Si Si O Si O O Si O O Hf Hf Hf Hf Hf O O O Hf Hf O Hf Hf O O O O O O Hf O O O O O O Hf Hf O Hf O O O O O O Hf O O O Hf O Hf O Hf Hf O O O O O Hf O Hf O O O O O Hf Hf O Hf Hf O O O O O O O O O O O O Ge O O O O O O O Dy Dy Dy Dy Dy Dy O O Ge", "tags": "111100101001000000000101111000010101001010100010101100110001111111110011222122222111221121121212111112121112121222121121221212121221122121112122111111111111111111111", "positions_angstrom": [[7.123, 4.81, 9.016], [3.839, 2.414, 9.808], [0.871, 1.648, 12.835], [0.433, 8.374, 12.878], [0.617, 8.298, 5.689], [5.634, 7.336, 8.37], [4.148, 4.276, 10.199], [6.863, 6.361, 8.819], [9.874, 8.548, 11.718], [8.092, 10.269, 7.765], [0.619, 5.64, 5.825], [4.992, 8.051, 9.648], [3.835, 1.949, 5.199], [0.667, 4.243, 6.655], [4.625, 6.351, 7.544], [8.202, 0.136, 6.171], [4.425, 3.103, 7.44], [7.179, 9.641, 5.359], [0.771, 4.534, 8.253], [8.822, 2.155, 8.399], [4.677, 1.736, 8.279], [5.683, 4.264, 9.652], [8.435, 2.931, 7.033], [2.438, 8.724, 9.603], [6.455, 0.884, 15.874], [4.438, 5.074, 13.358], [2.941, 1.142, 10.615], [1.352, 7.004, 6.285], [7.817, 1.752, 6.048], [5.42, 7.312, 5.197], [9.778, 3.491, 6.333], [10.468, 9.23, 10.32], [3.579, 0.453, 5.842], [7.763, 1.295, 13.144], [2.006, 3.444, 6.222], [3.832, 8.861, 10.42], [9.753, 10.49, 5.69], [1.272, 7.04, 7.918], [5.564, 4.152, 14.001], [5.799, 8.831, 5.764], [3.749, 8.222, 11.865], [2.869, 7.014, 5.736], [2.347, 1.489, 12.048], [7.788, 0.97, 8.814], [6.238, 1.427, 8.603], [0.658, 9.84, 6.187], [8.444, 4.83, 9.963], [2.009, 0.063, 5.632], [0.5, 5.915, 10.323], [0.725, 9.852, 7.796], [7.975, 0.719, 10.394], [8.737, 9.607, 12.311], [3.978, 0.544, 7.42], [3.627, 3.347, 6.044], [10.236, 4.286, 13.612], [1.721, 0.719, 9.661], [5.976, 8.555, 7.357], [4.214, 4.76, 5.446], [7.401, 4.099, 7.556], [0.367, 5.598, 14.306], [9.034, 7.198, 11.283], [4.1, 10.497, 10.532], [9.479, 5.678, 10.936], [1.448, 5.763, 9.029], [8.611, 0.718, 11.917], [4.146, 4.61, 11.764], [1.155, 9.708, 9.342], [9.496, 4.757, 12.254], [4.566, 9.791, 5.281], [4.319, 6.324, 5.941], [10.126, 1.358, 11.812], [2.97, 5.17, 9.485], [6.85, 4.389, 22.271], [9.438, 2.636, 23.369], [4.187, 9.638, 23.362], [2.666, 4.295, 18.466], [9.44, 9.635, 23.367], [8.291, 0.889, 23.795], [5.441, 6.137, 21.786], [2.72, 6.138, 21.982], [1.604, 4.389, 22.273], [5.346, 6.204, 19.608], [4.402, 10.374, 18.266], [10.418, 2.688, 19.596], [9.437, 6.134, 23.369], [5.482, 4.391, 23.746], [9.49, 8.101, 19.206], [1.396, 4.241, 20.098], [0.231, 7.891, 23.735], [3.846, 2.493, 18.498], [9.334, 6.033, 17.764], [1.604, 7.889, 22.266], [9.475, 0.74, 19.229], [8.29, 4.389, 23.797], [4.398, 8.148, 16.575], [0.23, 4.384, 23.743], [1.914, 7.185, 15.926], [1.47, 0.836, 20.117], [2.934, 7.655, 17.838], [2.627, 0.838, 18.293], [4.164, 4.512, 19.908], [6.853, 7.884, 22.267], [1.308, 2.51, 18.141], [2.717, 2.641, 21.986], [6.352, 0.902, 20.136], [1.785, 4.212, 16.406], [5.719, 9.413, 13.932], [0.192, 2.631, 21.787], [5.443, 2.802, 19.678], [7.972, 6.135, 21.976], [6.639, 7.827, 20.23], [5.438, 2.647, 21.786], [6.854, 0.889, 22.268], [2.717, 9.639, 21.974], [0.288, 9.558, 19.678], [5.48, 0.89, 23.734], [7.99, 1.064, 17.772], [5.744, 9.51, 19.551], [8.291, 7.881, 23.795], [9.39, 4.457, 19.8], [7.966, 2.64, 21.981], [3.04, 7.892, 23.793], [8.999, 0.973, 16.075], [4.188, 2.64, 23.372], [1.293, 7.859, 20.25], [1.601, 0.888, 22.268], [7.287, 9.608, 18.127], [3.04, 0.887, 23.793], [1.681, 9.396, 18.157], [0.189, 9.64, 21.782], [5.481, 7.889, 23.738], [8.413, 7.845, 17.378], [7.946, 4.514, 18.169], [3.04, 4.392, 23.803], [4.189, 6.139, 23.371], [0.012, 6.231, 19.559], [5.44, 9.634, 21.779], [1.623, 6.122, 18.388], [9.338, 3.456, 14.651], [6.693, 4.459, 20.016], [0.196, 6.134, 21.789], [9.289, 2.904, 17.784], [0.231, 0.884, 23.741], [7.963, 9.636, 21.985], [9.574, 8.801, 16.048], [2.473, 0.784, 16.337], [0.722, 0.77, 14.164], [3.042, 5.083, 14.142], [1.803, 5.562, 15.312], [0.936, 3.225, 13.24], [4.98, 6.647, 13.666], [6.742, 6.354, 18.104], [6.778, 2.645, 18.186], [7.16, 7.859, 15.8], [3.148, 9.169, 14.346], [4.224, 7.915, 19.42], [7.178, 2.844, 14.839], [5.728, 6.265, 16.087], [4.516, 10.224, 15.911], [0.995, 9.044, 14.849], [0.351, 2.275, 16.059], [7.785, 9.846, 14.771], [4.077, 5.764, 17.713], [7.158, 4.502, 16.289], [4.42, 8.361, 13.482]]}, "structure_after_r2SCAN": {"cell_angstrom": [10.5, 10.5, 29.0], "elements": "Si O Si O O Si Si O Si O O O O Si O Si O O O O Si O Si O O Si Si Si O O O O Si O O Si O O O Si O O O Si O Si O O O O O O O Si Si O O O O O O O Si Si Si O Si O O Si O O Hf Hf Hf Hf Hf O O O Hf Hf O Hf Hf O O O O O O Hf O O O O O O Hf Hf O Hf O O O O O O Hf O O O Hf O Hf O Hf Hf O O O O O Hf O Hf O O O O O Hf Hf O Hf Hf O O O O O O O O O O O O Ge O O O O O O O Dy Dy Dy Dy Dy Dy O O Ge", "tags": "111100101001000000000101111000010101001010100010101100110001111111110011222122222111221121121212111112121112121222121121221212121221122121112122111111111111111111111", "positions_angstrom": [[7.141, 4.816, 9.002], [3.866, 2.351, 9.748], [0.858, 1.64, 12.695], [0.507, 8.352, 12.889], [0.617, 8.298, 5.689], [5.634, 7.336, 8.37], [4.169, 4.207, 10.12], [6.863, 6.361, 8.819], [9.967, 8.512, 11.728], [8.092, 10.269, 7.765], [0.619, 5.64, 5.825], [5.051, 8.09, 9.631], [3.835, 1.949, 5.199], [0.667, 4.243, 6.655], [4.625, 6.351, 7.544], [8.202, 0.136, 6.171], [4.425, 3.103, 7.44], [7.179, 9.641, 5.359], [0.771, 4.534, 8.253], [8.822, 2.155, 8.399], [4.677, 1.736, 8.279], [5.705, 4.234, 9.597], [8.435, 2.931, 7.033], [2.493, 8.711, 9.489], [6.537, 0.551, 15.656], [4.335, 4.894, 13.262], [2.974, 1.097, 10.597], [1.352, 7.004, 6.285], [7.817, 1.752, 6.048], [5.42, 7.312, 5.197], [9.778, 3.491, 6.333], [10.541, 9.177, 10.308], [3.579, 0.453, 5.842], [7.71, 1.258, 12.985], [2.006, 3.444, 6.222], [3.833, 8.806, 10.391], [9.753, 10.49, 5.69], [1.272, 7.04, 7.918], [5.323, 3.943, 14.08], [5.799, 8.831, 5.764], [3.688, 7.987, 11.727], [2.869, 7.014, 5.736], [2.369, 1.532, 11.982], [7.788, 0.97, 8.814], [6.238, 1.427, 8.603], [0.658, 9.84, 6.187], [8.499, 4.858, 9.872], [2.009, 0.063, 5.632], [0.541, 5.885, 10.334], [0.725, 9.852, 7.796], [7.972, 0.623, 10.348], [8.808, 9.575, 12.271], [3.978, 0.544, 7.42], [3.627, 3.347, 6.044], [10.108, 4.177, 13.52], [1.767, 0.691, 9.625], [5.976, 8.555, 7.357], [4.214, 4.76, 5.446], [7.401, 4.099, 7.556], [0.174, 5.467, 14.29], [9.087, 7.192, 11.262], [4.1, 10.43, 10.588], [9.498, 5.672, 10.909], [1.468, 5.75, 9.031], [8.633, 0.669, 11.846], [4.174, 4.369, 11.685], [1.193, 9.683, 9.322], [9.384, 4.703, 12.175], [4.566, 9.791, 5.281], [4.319, 6.324, 5.941], [10.13, 1.327, 11.659], [2.993, 5.123, 9.433], [6.997, 4.056, 21.87], [9.584, 2.303, 22.968], [4.334, 9.305, 22.961], [2.783, 3.98, 18.088], [9.586, 9.302, 22.966], [8.438, 0.556, 23.394], [5.588, 5.804, 21.385], [2.866, 5.805, 21.581], [1.75, 4.056, 21.872], [5.44, 5.882, 19.252], [4.442, 10.053, 17.989], [10.528, 2.392, 19.263], [9.584, 5.802, 22.968], [5.628, 4.059, 23.345], [9.576, 7.766, 18.924], [1.527, 3.894, 19.717], [0.378, 7.558, 23.334], [3.947, 2.178, 18.067], [9.45, 5.724, 17.442], [1.751, 7.556, 21.864], [9.582, 0.431, 18.919], [8.436, 4.056, 23.396], [4.472, 7.853, 16.318], [0.377, 4.051, 23.342], [1.921, 7.033, 15.732], [1.602, 0.497, 19.728], [2.988, 7.374, 17.602], [2.689, 0.547, 17.928], [4.28, 4.164, 19.535], [7.0, 7.551, 21.866], [1.39, 2.209, 17.766], [2.863, 2.308, 21.584], [6.527, 0.599, 19.688], [1.855, 3.983, 16.06], [5.795, 9.144, 13.666], [0.339, 2.298, 21.386], [5.54, 2.482, 19.272], [8.118, 5.802, 21.574], [6.768, 7.504, 19.835], [5.585, 2.314, 21.385], [7.001, 0.556, 21.866], [2.863, 9.306, 21.573], [0.363, 9.246, 19.297], [5.627, 0.557, 23.333], [8.041, 0.746, 17.522], [5.837, 9.173, 19.213], [8.437, 7.549, 23.394], [9.508, 4.157, 19.479], [8.113, 2.307, 21.58], [3.187, 7.559, 23.391], [9.076, 0.646, 15.838], [4.334, 2.307, 22.971], [1.468, 7.564, 19.815], [1.748, 0.555, 21.867], [7.367, 9.28, 17.785], [3.187, 0.554, 23.392], [1.699, 9.11, 17.72], [0.336, 9.307, 21.381], [5.628, 7.556, 23.337], [8.476, 7.526, 17.101], [8.052, 4.239, 17.854], [3.187, 4.059, 23.402], [4.336, 5.806, 22.97], [0.123, 5.923, 19.212], [5.586, 9.301, 21.378], [1.728, 5.788, 18.048], [9.25, 3.206, 14.452], [6.807, 4.119, 19.634], [0.343, 5.801, 21.387], [9.344, 2.598, 17.5], [0.377, 0.551, 23.34], [8.11, 9.303, 21.584], [9.642, 8.55, 15.867], [2.522, 0.378, 15.975], [0.73, 0.719, 13.98], [2.841, 5.135, 13.767], [1.726, 5.436, 15.106], [0.867, 3.216, 13.075], [5.034, 6.406, 13.459], [6.845, 6.059, 17.777], [6.824, 2.38, 17.725], [7.253, 7.565, 15.483], [3.214, 8.954, 14.146], [4.33, 7.597, 19.137], [7.079, 2.565, 14.746], [5.801, 5.969, 15.785], [4.618, 9.909, 15.664], [1.14, 9.068, 14.913], [0.299, 2.101, 15.792], [7.877, 9.532, 14.586], [4.173, 5.479, 17.393], [7.291, 4.316, 15.976], [4.459, 8.107, 13.308]]}, "notes_on_the_results": {"known_limit": "Where our DFT code holds a lanthanide's 4f shell in the core, it uses pslibrary's PAW files with an added f projector. That projector was set by agreement with VASP, so a repeat in VASP isn't wholly independent. "}, "run_times": ["melt and quench of 2 cells with the learned potential PET-MAD, 64 runs (165 atoms): 2,456 to 5,057 s each on 4 vCPUs (AMD EPYC, Intel Xeon).", "r²SCAN relaxation in our DFT code, 128 runs (165 atoms): 150 to 1,393 s each on 16 vCPUs (AMD EPYC, Intel Xeon).", "HSE06 single point in our DFT code, 3 runs (165 atoms): 461 to 1,679 s each on 16 vCPUs (AMD EPYC, Intel Xeon)."]}